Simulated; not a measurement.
{"formula": "Ba2GdCl7", "space_group": "P2_1/c", "property": "effective masses", "method": {"name": "r²SCAN+rVV10 without spin–orbit coupling or phonons, as the bare bands' conductivity masses, averaged over each edge's carriers at 300 K", "program": "The DFT code and BoltzTraP2 26.3.1"}, "notes": ["A carrier's mass is the harmonic mean over directions.", "The distance to the next band is the least at one k-point, among the states within 0.1 eV of the edge.", "A density-of-states mass is that of one band with both spins which would hold as many carriers.", "Spin–orbit coupling on its heavy atoms can change the masses markedly.", "The moments are held in their order, which a real crystal may have lost at 300 K. Another order, even of nearly the same energy, can halve or double a heavy mass.", "Values are capped at 50 mₑ. A heavier mass is only rough, and the interpolation's noise can make it far too light.", "The remaining notes are on the crystal's structure and ground state.", "The gap of a halide in r²SCAN+rVV10 is typically 25 to 35% too narrow, by our tests.", "r²SCAN+rVV10 can choose the wrong magnetic order, or give one to a crystal that really has none."], "caution": "Some of these results are doubtful; see the notes after them.", "structure": {"cell": {"a": 6.763, "b": 15.57, "c": 10.53, "beta": 90.66}, "sites": [["Ba", "4e", 0.2361, 0.0616, 0.3248], ["Ba", "4e", 0.2369, 0.7209, 0.4486], ["Gd", "4e", 0.2825, 0.1266, 0.7839], ["Cl", "4e", 0.0087, 0.242, 0.305], ["Cl", "4e", 0.0104, 0.1044, 0.5843], ["Cl", "4e", 0.2077, 0.5433, 0.2873], ["Cl", "4e", 0.2171, 0.143, 0.0361], ["Cl", "4e", 0.3582, 0.57, 0.6221], ["Cl", "4e", 0.4954, 0.6036, 0.9297], ["Cl", "4e", 0.4963, 0.727, 0.2014]], "relaxed_in": "r²SCAN+rVV10", "starting_structure": "a measured one from the Crystallography Open Database"}, "values": {"electron_mass_mₑ": "over 50", "electron_masses_by_direction_mₑ": {"along a": "over 50", "along b": "over 50", "along c": "over 50"}, "electron_density_of_states_mass_mₑ": 38, "effective_density_of_conduction_states_at_300_K_per_cm3": 5.9e+21, "conduction_bottom_at": "Γ", "distance_to_the_next_conduction_band_of_its_spin_eV": 0.0, "distance_to_the_conduction_bottom_of_the_other_spin_eV": 1.16, "hole_mass_mₑ": 14, "hole_masses_by_direction_mₑ": {"at 4° from the normal to the bc plane": 7.0, "along b": 28, "at 4° from c": 34}, "hole_density_of_states_mass_mₑ": 7.8, "effective_density_of_valence_states_at_300_K_per_cm3": 5.4e+20, "valence_top_at": "Γ", "distance_to_the_next_valence_band_of_its_spin_eV": 0.0, "distance_to_the_valence_top_of_the_other_spin_eV": 0.03}, "ground_state": {"method": "r²SCAN+rVV10", "program": "dft", "energy_above_hull_meV_per_atom": 0, "magnetic_order": "ferromagnetic", "kind_of_order_is_decided_in_this_method": false}, "notes_on_the_results": {"notes": ["Electrons, whose edge lies at Γ: 2800 mₑ along a, 4000 along b and 6700 along c, with a harmonic mean of 4000. Their density-of-states mass, that of one band with both spins which would hold as many carriers as all their valleys do, is 38.1 mₑ. Four bands of one spin meet at the edge, to within 5 meV. The other spin's edge lies about 1.16 eV higher.", "Two bands of one spin meet at the valence top, to within 5 meV.", "HSE06 puts the conduction bottom in the other spin, so the electrons' masses may differ from these.", "The conduction bottom is probably gadolinium's empty 4f level, as it chiefly was in 161 of the 162 similar crystals with such heavy electrons whose edges we analysed. The electrons' masses then depend strongly on where that level falls, and in one repeat a second code's was nearly three times as heavy.", "A check of the slopes at some points suggests that the interpolation makes the electrons about 11% too heavy.", "The remaining notes are on the crystal's structure and ground state.", "Learned potentials relaxed some other structures of this formula and put them higher, and DFT didn't calculate them, so one may still be lower.", "The magnetic order is undecided, since the lowest states are too close to rank with confidence."], "on_the_method": {"known_error": "We have no test on magnets or on bands as narrow as its electrons' and holes', whose masses depend strongly on the functional, and whose real carriers often hop as small polarons."}}, "run_times": {"this_property": ["r²SCAN+rVV10 single point with band energies, 8 runs (40 atoms, 36 k-points, spin-polarised): from 42 s (bands at 1 k-point) to 3.8 min (bands at 160 k-points) on 16 vCPUs (AMD EPYC), summing to 21 min.", "BoltzTraP2, band interpolation and Boltzmann transport (40 atoms, 64 bands, 177 irreducible k-points): 5 s on 4 vCPUs (AMD EPYC).", "Together these used 5.7 vCPU-hours."]}}